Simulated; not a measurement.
{"formula": "La2Ir5Zn5", "space_group": "Pmmm", "property": "orbital make-up of the electronic states", "method": {"name": "r²SCAN, with Löwdin's projections of the states", "program": "our DFT code", "known_error": "In our tests on 61 crystals, our DFT code and VASP agreed within 0.05 eV on a centre and 1 point on a share nine times in ten, but another choice of orbitals often changes a share by 10 to 60% of itself, and typically moves a centre by 0.1 eV, or by 0.3 for an early metal's d and 0.7 for a metal's p."}, "notes": ["Our DFT code projects the states on free atoms' orbitals, made orthogonal by Löwdin's method, and our own script averages over energy, so counts and shares are approximate.", "A shell's centre is the mean energy of the middle 80% of its filled states, over all its element's atoms, and its marks are the means around their 10% and 90% points. Its count includes its share of the bonds, so a formally empty shell has one too.", "In our tests against measurement (in arXiv:1505.05245 and arXiv:2007.11150), r²SCAN put the d states of Zn and Cd 1.6 to 3.2 eV too high.", "Energies are from the Fermi level, and states are counted down to −12 eV, or −17 for La 5d and Zn 3d. A shell may have gaps between its marks, so its centre is a mean and needn't be a level. Weight in a distant band can pull a mark far out, and the centre too.", "Densities of states are of both spins, and are converged to about 5%, except beside narrow peaks and in dips. Those at the Fermi level are averaged over about 0.1 eV, so beside a steep edge they take in its tail.", "The rest of the states lies in shells that aren't named, such as most elements' outer s, or in no orbital, as between the atoms. Most metals' empty p shells aren't projected on, so their neighbours' counts and shares take in part of that weight.", "The d shell of La is wide enough to take in part of the neighbours' states, so its weight in the filled states and at the Fermi level can be too high.", "The f shell of La is empty in the free atom, so its count is mixed in from other states, and its weight in the filled states and at the Fermi level depends much on the projection.", "These states are calculated without spin–orbit coupling, which would split Ir 5d."], "values": {"filled_shells": {"La 5d": {"electrons_per_atom": 2.4, "centre_eV": -3.0, "lower_mark_eV": -6.6, "upper_mark_eV": -0.6}, "La 4f": {"electrons_per_atom": 0.2, "centre_eV": -1.95, "lower_mark_eV": -4.9, "upper_mark_eV": -0.4}, "Ir 5d": {"electrons_per_atom": 8.3, "centre_eV": -2.55, "lower_mark_eV": -5.1, "upper_mark_eV": -0.7}, "Zn 3d": {"electrons_per_atom": 9.9, "centre_eV": -7.43, "lower_mark_eV": -8.0, "upper_mark_eV": -6.7}}, "states_at_the_fermi_level_per_eV_per_atom": 0.57, "mean_states_per_eV_per_atom_in_ranges_from_the_fermi_level": {"−1.5 to 0 eV": 0.77, "−0.3 to 0 eV": 0.64, "0 to 0.3 eV": 0.48, "0 to 1.5 eV": 0.45}, "shares_at_the_fermi_level_percent": {"Ir 5d": 51, "La 5d": 18, "La 4f": 2, "Zn 3d": 2, "the rest": 27}, "states_at_the_fermi_level_per_eV_per_atom_of_its_element": {"La 5d": 0.6, "La 4f": 0.068, "Ir 5d": 0.71, "Zn 3d": 0.023}}, "structure": {"cell": {"a": 4.036, "b": 5.591, "c": 9.209}, "sites": [["La", "1a", 0, 0, 0], ["La", "1g", 0, 0.5, 0.5], ["Ir", "1d", 0.5, 0, 0.5], ["Ir", "4v", 0.5, 0.255, 0.2498], ["Zn", "1f", 0.5, 0.5, 0], ["Zn", "2q", 0, 0, 0.3312], ["Zn", "2r", 0, 0.5, 0.168]], "relaxed_in": "r²SCAN", "starting_structure": "a calculated one from the Alexandria database"}, "ground_state": {"method": "r²SCAN", "program": "our DFT code", "energy_above_hull_meV_per_atom": 26, "magnetic_order": "none"}, "notes_on_the_results": {"notes": ["Within 1.5 eV of the Fermi level the density of states, per eV and atom and averaged over about 0.1 eV, is highest (0.96) at −1.00 eV. Within 1.5 eV of the Fermi level it is lowest (0.34) at +0.50 eV."]}, "run_times": {"this_property": ["Our DFT code, r²SCAN single point with density of states (12 atoms, 252 k-points, 1,344-point k-mesh for the density of states): 36 s on 16 vCPUs (AMD EPYC)."]}}